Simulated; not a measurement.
{"property": "binding energies and charge levels of a defect pair", "host": "silicon", "formula": "Si", "space_group": "Fd-3m", "defect": "Pt on a site of Si next to an interstitial Si", "symbol": "Pt_Si–Si_i", "method": "The defects' values and the gaps are calculated by DFT, and not measured. The main ones are the hybrid HSE06's, with r²SCAN's beside them where those were obtained. The program is the DFT code, a plane-wave PAW code, at 420 eV, with one mean-value k-point in each supercell. In every functional the cell is held at r²SCAN's lattice, and the host's sites and the distances between them are r²SCAN's. At each charge r²SCAN relaxed many starts in the small cell (sites, bonds made or broken, spins and random moves), and the best of those in the main cell. HSE06 then relaxed the best few at the charges that might be stable, with further starts where a carrier might settle on one atom. In the main cell the lowest states' energies add r²SCAN's change from that k-point to a 2×2×2 mesh. Charged cells have Kumagai and Oba's correction (Phys. Rev. B 89, 195205), by our own code, with the static permittivity. Band edges are the perfect crystal's in the same functional, a hybrid's from a coarse mesh plus r²SCAN's change to a fine one, and they aren't shifted to the measured gap. As a check of the size, r²SCAN's lowest structures were relaxed again in the large cell. There is no spin–orbit coupling, dispersion term or vibrational energy. Each run's spin is collinear and fixed. Open shells with no net spin were tried only on dangling bonds in a covalent crystal, or where some moments had turned over by themselves. Holes on separate anions were mostly tried only with parallel spins, so their net spin is undecided.", "known_error": "Against 60 measured levels of pairs, most of them in Si and none a deep one in an oxide, this method's HSE06 missed by 0.09 eV on average and by at most 0.42, so close levels or spins may be in the wrong order, and 14 of the 60 came out metastable or at or beyond a band's edge. Against 18 measured binding energies HSE06 missed by 0.21 eV on average and by at most 0.74, nearly always binding too strongly. Other functionals' values weren't checked against measurements. Levels in wide-gap oxides and nitrides are probably less sure, since they move with the share of exact exchange. The large cell moved about 95% of r²SCAN's levels and bindings by 0.09 eV or less, though it tends to move a layered host's further. Searching 61 defects again, with three times the random moves, found a lower state in HSE06 for 5 of them, by 0.2 to 0.5 eV, and at 7 of 183 stable charges.", "definitions": "The two parts are nearest neighbours of their kinds of site, and an interstitial lies beside its partner or on an atom beside it. A binding energy is the separate parts' energy less the pair's, so it's positive where they attract. At a fixed charge the parts share it in the cheapest way that their counted states allow, which may leave a hole (h⁺) or an electron (e⁻) to the crystal. At a given Fermi level each has its own stable charge, and electrons come and go at that level. A neutral defect is the lowest of its neutral state and its charged ones with their carriers given to the crystal, at the band's edge or self-trapped. Each charge has the lowest sites, shape and spin that were found for it, so a level may join states on unlike sites. Levels are thermodynamic. Stable charges, structures and unlabelled values are HSE06's. A level at or just beyond an edge is of a localised state, and may lie inside the real gap, above all where HSE06's is too narrow. Another functional's values are for the same charges, from its own valence band, and may lie outside its own gap. They're left out where no such state was obtained in it, or its lowest isn't counted. A state isn't counted if a carrier has over 30% of its weight spread on the far half of the atoms, so shallow, hydrogen-like levels are missing, and such a donor or acceptor shows as charged across the gap. Nor is one in which the host breaks down at an extreme charge, by joining its anions with more holes than the parts bring or by further atoms leaving their sites, though most that have a milder charge's shape do count, as do most pairs with v_O at +2. Such states weren't searched in full. A state's energy is its cell's less the perfect cell's, with its electrons exchanged at the valence band's top and no reservoir for its atoms. Its nearest atoms are in Å from its middle. An atom's moment is the spin in its share of the cell, which can be a neighbour's dangling bond's. A small v is a vacancy.", "notes_with_values_in_HSE06_unless_they_name_another_method": ["Some of these results are doubtful; see the notes after them."], "band_gap_eV": {"HSE06": 1.14, "r2SCAN": 0.77}, "binding_energies": {"at_fixed_charge": [{"reaction": "Pt_Si(0) + Si_i(+1) → Pt_Si–Si_i(+1)", "binding_eV": {"HSE06": 3.23, "r2SCAN": 2.94, "r2SCAN_in_the_large_cell": 2.92}}, {"reaction": "Pt_Si(0) + Si_i(0) → Pt_Si–Si_i(0)", "binding_eV": {"HSE06": 3.81, "r2SCAN": 3.47, "r2SCAN_in_the_large_cell": 3.41}}], "by_fermi_level_in_HSE06": [{"fermi_level": "the valence band's top", "reaction": "Pt_Si(+2) + Si_i(+2) + 3 e⁻ → Pt_Si–Si_i(+1)", "binding_eV": {"HSE06": 2.1}}, {"fermi_level": "mid-gap", "reaction": "Pt_Si(0) + Si_i(+2) + 2 e⁻ → Pt_Si–Si_i(0)", "binding_eV": {"HSE06": 3.65}}, {"fermi_level": "the conduction band's bottom", "reaction": "Pt_Si(-1) + Si_i(-1) → Pt_Si–Si_i(0) + 2 e⁻", "binding_eV": {"HSE06": 3.47}}], "between_neutral_defects_in_HSE06": {"binding_eV": {"HSE06": 3.81}, "with_their_carriers_in_the_crystal": []}}, "stable_charges_in_HSE06": [1, 0], "charge_transition_levels": [{"transition": "(+1/0)", "above_valence_band_eV": {"HSE06": 0.04, "r2SCAN": -0.07, "r2SCAN_in_the_large_cell": -0.04}, "below_conduction_band_in_HSE06_eV": 1.11}], "parts_alone": {"Pt_Si": {"stable_charges_in_HSE06": [2, 1, 0, -1], "charge_transition_levels": [{"transition": "(+2/+1)", "above_valence_band_eV": {"HSE06": 0.05, "r2SCAN": -0.06, "r2SCAN_in_the_large_cell": -0.04}, "below_conduction_band_in_HSE06_eV": 1.09}, {"transition": "(+1/0)", "above_valence_band_eV": {"HSE06": 0.38, "r2SCAN": 0.27, "r2SCAN_in_the_large_cell": 0.26}, "below_conduction_band_in_HSE06_eV": 0.76}, {"transition": "(0/-1)", "above_valence_band_eV": {"HSE06": 0.84, "r2SCAN": 0.63, "r2SCAN_in_the_large_cell": 0.67}, "below_conduction_band_in_HSE06_eV": 0.3}]}, "Si_i": {"stable_charges_in_HSE06": [2, 0, -1], "charge_transition_levels": [{"transition": "(+2/0)", "above_valence_band_eV": {"HSE06": 0.66, "r2SCAN": 0.44, "r2SCAN_in_the_large_cell": 0.44}, "below_conduction_band_in_HSE06_eV": 0.49}, {"transition": "(0/-1)", "above_valence_band_eV": {"HSE06": 1.1, "r2SCAN": 0.83, "r2SCAN_in_the_large_cell": 0.8}, "below_conduction_band_in_HSE06_eV": 0.04}], "levels_of_metastable_charges_between": [{"transition": "(+2/+1)", "above_valence_band_eV": {"HSE06": 0.69, "r2SCAN": 0.42, "r2SCAN_in_the_large_cell": 0.42}, "below_conduction_band_in_HSE06_eV": 0.45}, {"transition": "(+1/0)", "above_valence_band_eV": {"HSE06": 0.62, "r2SCAN": 0.46, "r2SCAN_in_the_large_cell": 0.45}, "below_conduction_band_in_HSE06_eV": 0.53}]}}, "states": [{"method": "HSE06, with r²SCAN's change to the finer mesh in its energy", "charge": 2, "stable_for_fermi_levels_eV": null, "net_spin_μB": 0, "structure": "One Pt lies between the sites, with 6 Si at 2.37 to 2.44 Å.", "energy_eV": {"HSE06": -12524.03}, "of_which_Kumagai_Oba_correction_eV": 0.533}, {"method": "HSE06, with r²SCAN's change to the finer mesh in its energy", "charge": 1, "stable_for_fermi_levels_eV": [0.0, 0.04], "net_spin_μB": 1, "structure": "One Pt lies between the sites, with 6 Si at 2.38 to 2.42 Å. Its largest moments, in μB, are 0.14 on Si, 0.13 on Si and 0.10 on Pt.", "energy_eV": {"HSE06": -12524.227}, "of_which_Kumagai_Oba_correction_eV": 0.184, "nearest_atoms": ["Pt 0.00 0.00 0.00", "Si 0.70 0.69 -2.17", "Si -0.69 -0.69 2.18", "Si -0.77 2.20 -0.65", "Si 2.20 -0.77 -0.66", "Si 0.76 -2.20 0.68", "Si -2.20 0.76 0.68"]}, {"method": "HSE06, with r²SCAN's change to the finer mesh in its energy", "charge": 0, "stable_for_fermi_levels_eV": [0.04, 1.14], "net_spin_μB": 0, "structure": "One Pt lies between the sites, with 6 Si at 2.40 to 2.41 Å.", "energy_eV": {"HSE06": -12524.189}, "of_which_Kumagai_Oba_correction_eV": 0, "nearest_atoms": ["Pt 0.00 0.00 0.00", "Si -0.71 2.17 -0.73", "Si -2.17 0.70 0.73", "Si 2.17 -0.73 -0.73", "Si 0.72 0.72 -2.18", "Si 0.71 -2.18 0.73", "Si -0.73 -0.74 2.17"]}], "search": {"charges_tried": [-4, -3, -2, -1, 0, 1, 2, 3, 4], "r2SCAN_relaxations_in_the_small_cell": 553, "r2SCAN_relaxations_in_the_main_cell": 31, "HSE06_relaxations": 3}, "host_crystal": {"lattice": "relaxed in r²SCAN", "primitive_cell_Å": ["0.0000 2.7221 -2.7221", "-2.7221 -2.7221 0.0000", "0.0000 2.7221 2.7221"], "atoms_Å": ["Si -2.0415 0.6805 -2.0416", "Si -0.6805 2.0416 2.0416"], "static_permittivity_in_r2SCAN_xx_yy_zz": [11.7, 11.7, 11.7], "supercells": {"small": {"atoms": 64, "nearest_image_Å": 10.9}, "main": {"atoms": 216, "nearest_image_Å": 16.3, "matrix": [[-3, -6, -3], [-3, 0, 3], [-3, 0, -3]], "k_point": [0.23, -0.23, -0.25]}, "large": {"atoms": 512, "nearest_image_Å": 21.8}}}, "notes_on_the_results": {"notes_with_values_in_HSE06_unless_they_name_another_method": ["Pt_Si–Si_i(+1) is simply an interstitial Pt, since the Si has taken the site back, so its binding is the gain from that exchange.", "Pt_Si–Si_i(0) is simply an interstitial Pt, since the Si has taken the site back, so its binding is the gain from that exchange.", "Pt_Si(0) has another spin within 0.1 eV, so its spin is undecided.", "Pt_Si(-1) has another spin within 0.1 eV, so its spin is undecided."]}, "run_times": ["search of many r²SCAN relaxations, four at a time, in the small cell, 14 runs (64 to 65 atoms): 462 to 1,497 s each on 16 vCPUs (AMD EPYC).", "r²SCAN relaxation, in the main cell, 32 runs: 70 to 558 s each on 8 vCPUs (AMD EPYC, Intel Xeon).", "HSE06 band edges, in the primitive cell (2 atoms): 7 s on 32 vCPUs (AMD EPYC).", "r²SCAN band edges, in the primitive cell, 2 runs (2 atoms): 6 to 14 s each on 32 vCPUs (AMD EPYC).", "HSE06 relaxation, in the main cell, 4 runs: 7 to 16 s each on one H100.", "r²SCAN single point, in the main cell on 2×2×2 k-points, 16 runs: 87 to 278 s each on 16 vCPUs (AMD EPYC, Intel Xeon).", "r²SCAN single point, in the main cell, 3 runs: 69 to 140 s each on 8 vCPUs (AMD EPYC).", "r²SCAN relaxation, in the large cell: 113 s on 32 vCPUs (AMD EPYC).", "r²SCAN relaxation, in the large cell, 3 runs: 9 to 19 s each on one H100."]}